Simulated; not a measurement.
{"formula": "Cu2ZnSiSe2S2", "space_group": "Fmm2", "property": "orbital make-up of the electronic states", "method": {"name": "r²SCAN, with Löwdin's projections of the states", "program": "our DFT code", "known_error": "In our tests on 61 crystals, our DFT code and VASP agreed within 0.05 eV on a centre and 1 point on a share nine times in ten, but another choice of orbitals often changes a share by 10 to 60% of itself, and typically moves a centre by 0.1 eV, or by 0.3 for an early metal's d and 0.7 for a metal's p."}, "notes": ["Our DFT code projects the states on free atoms' orbitals, made orthogonal by Löwdin's method, and our own script averages over energy, so counts and shares are approximate.", "A shell's centre is the mean energy of the middle 80% of its filled states, over all its element's atoms, and its marks are the means around their 10% and 90% points. Its count includes its share of the bonds, so a formally empty shell has one too.", "In our tests against measurement (in arXiv:1505.05245 and arXiv:2007.11150), r²SCAN put the d states of Zn and Cd 1.6 to 3.2 eV too high.", "Energies are from the valence-band top, and states are counted down to −12 eV, or −17 for Zn 3d, Si 3p, Se 4p and S 3p. A shell may have gaps between its marks, so its centre is a mean and needn't be a level. Weight in a distant band can pull a mark far out, and the centre too.", "The shares of the highest filled and the lowest empty state are means over any states that are degenerate with them. Those within 0.3 eV can differ, since a flatter band nearby can outweigh that state.", "These states are calculated without spin–orbit coupling, which would split Se 4p.", "The remaining notes are on the crystal's structure and ground state.", "r²SCAN puts Cu's and Ag's filled d levels too high, so such a compound's gap is typically 0.6 to 1.1 eV too narrow, and can close."], "caution": "Some of these results are doubtful; see the notes after them.", "structure": {"cell": {"a": 7.535, "b": 7.652, "c": 10.792}, "sites": [["Cu", "8b", 0.25, 0.25, 0], ["Zn", "4a", 0, 0, 0.2303], ["Si", "4a", 0, 0, 0.7315], ["Se", "8c", 0, 0.2376, 0.8604], ["S", "8d", 0.232, 0, 0.6124]], "relaxed_in": "r²SCAN", "starting_structure": "a calculated one from the Open Quantum Materials Database"}, "values": {"filled_shells": {"Cu 3d": {"electrons_per_atom": 9.8, "centre_eV": -1.91, "lower_mark_eV": -3.8, "upper_mark_eV": -0.8}, "Zn 3d": {"electrons_per_atom": 10.0, "centre_eV": -7.54, "lower_mark_eV": -7.7, "upper_mark_eV": -6.9}, "Si 3p": {"electrons_per_atom": 2.2, "centre_eV": null, "lower_mark_eV": null, "upper_mark_eV": -2.7}, "Se 4p": {"electrons_per_atom": 4.8, "centre_eV": -3.85, "lower_mark_eV": -6.7, "upper_mark_eV": -0.9}, "S 3p": {"electrons_per_atom": 4.9, "centre_eV": -4.53, "lower_mark_eV": -7.2, "upper_mark_eV": -1.4}}, "shares_within_0.3_eV_of_the_valence_band_top_percent": {"Cu 3d": 45, "Se 4p": 38, "S 3p": 13, "Si 3p": 1, "the rest": 3}, "shares_within_0.3_eV_of_the_conduction_band_bottom_percent": {"Se 4p": 11, "S 3p": 7, "Cu 3d": 4, "Si 3p": 1, "the rest": 77}, "shares_of_the_highest_filled_state_percent": {"Se 4p": 44, "Cu 3d": 42, "S 3p": 11, "Si 3p": 1, "the rest": 2}, "shares_of_the_lowest_empty_state_percent": {"Se 4p": 9, "Cu 3d": 3, "S 3p": 3, "the rest": 84}}, "ground_state": {"method": "r²SCAN", "program": "our DFT code", "energy_above_hull_meV_per_atom": 14, "magnetic_order": "none"}, "notes_on_the_results": {"notes": ["Part of Si 3p lies far down, among the s bands, which pull its lower mark down to −14.3 eV, and can pull its centre too, which comes out at −7.50 eV, so neither is given as a value.", "The rest of the states lies in shells that aren't named, such as most elements' outer s, or in no orbital, as between the atoms. At the conduction-band bottom it is so large that the named shells are a poor description. Most metals' empty p shells aren't projected on, so their neighbours' counts and shares take in part of that weight."]}, "run_times": {"this_property": ["Our DFT code, r²SCAN single point with density of states (8 atoms, 5×5×5 k-mesh, 12×12×12 k-mesh for the density of states): 19 s on 16 vCPUs (AMD EPYC)."]}}